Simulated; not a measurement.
{"formula": "ZnTeO4", "space_group": "Pbcn", "property": "orbital make-up of the electronic states", "method": {"name": "r²SCAN, with Löwdin's projections of the states", "program": "our DFT code", "known_error": "In our tests on 61 crystals, our DFT code and VASP agreed within 0.05 eV on a centre and 1 point on a share nine times in ten, but another choice of orbitals often changes a share by 10 to 60% of itself, and typically moves a centre by 0.1 eV, or by 0.3 for an early metal's d and 0.7 for a metal's p."}, "notes": ["Our DFT code projects the states on free atoms' orbitals, made orthogonal by Löwdin's method, and our own script averages over energy, so counts and shares are approximate.", "A shell's centre is the mean energy of the middle 80% of its filled states, over all its element's atoms, and its marks are the means around their 10% and 90% points. Its count includes its share of the bonds, so a formally empty shell has one too.", "What a shell has below the lowest energy that is counted, as in the 2s bands of N, O and F, is left out, so its count can be short.", "In our tests against measurement (in arXiv:1505.05245 and arXiv:2007.11150), r²SCAN put the d states of Zn and Cd 1.6 to 3.2 eV too high.", "Energies are from the valence-band top, and states are counted down to −12 eV, or −17 for Zn 3d and Te 5s. A shell may have gaps between its marks, so its centre is a mean and needn't be a level. Weight in a distant band can pull a mark far out, and the centre too.", "The shares of the highest filled and the lowest empty state are means over any states that are degenerate with them. Those within 0.3 eV can differ, since a flatter band nearby can outweigh that state.", "The rest of the states lies in shells that aren't named, such as most elements' outer s, or in no orbital, as between the atoms. Most metals' empty p shells aren't projected on, so their neighbours' counts and shares take in part of that weight.", "These states are calculated without spin–orbit coupling, which would split Te 5p.", "The remaining notes are on the crystal's structure and ground state.", "The gap of an oxide of Zn, Cd, In or tetravalent Sn in r²SCAN is often half the real one."], "values": {"filled_shells": {"Zn 3d": {"electrons_per_atom": 9.9, "centre_eV": -4.32, "lower_mark_eV": -5.5, "upper_mark_eV": -2.3}, "Te 5s": {"electrons_per_atom": 0.7, "centre_eV": -10.4, "lower_mark_eV": -11.8, "upper_mark_eV": -6.2}, "Te 5p": {"electrons_per_atom": 1.3, "centre_eV": -6.34, "lower_mark_eV": -8.8, "upper_mark_eV": -3.2}, "O 2p": {"electrons_per_atom": 5.1, "centre_eV": -3.25, "lower_mark_eV": -7.0, "upper_mark_eV": -1.0}}, "shares_within_0.3_eV_of_the_valence_band_top_percent": {"O 2p": 78, "Zn 3d": 19, "Te 5p": 1, "the rest": 2}, "shares_within_0.3_eV_of_the_conduction_band_bottom_percent": {"O 2p": 38, "Te 5s": 27, "Zn 3d": 2, "the rest": 33}, "shares_of_the_highest_filled_state_percent": {"O 2p": 81, "Zn 3d": 17, "the rest": 2}, "shares_of_the_lowest_empty_state_percent": {"O 2p": 34, "Te 5s": 26, "Zn 3d": 3, "the rest": 37}}, "structure": {"cell": {"a": 4.678, "b": 5.569, "c": 10.332}, "sites": [["Zn", "4a", 0, 0, 0], ["Te", "4c", 0, 0.3085, 0.25], ["O", "8d", 0.1856, 0.2836, 0.0908], ["O", "8d", 0.2424, 0.046, 0.3244]], "relaxed_in": "r²SCAN", "starting_structure": "a guess, made by putting other elements into another crystal's structure, and relaxing or resizing it with learned potentials"}, "ground_state": {"method": "r²SCAN", "program": "our DFT code", "energy_above_hull_meV_per_atom": 0, "magnetic_order": "none"}, "run_times": {"this_property": ["Our DFT code, r²SCAN single point with density of states (24 atoms, 90 k-points, 720-point k-mesh for the density of states): 32 s on 16 vCPUs (AMD EPYC)."]}}